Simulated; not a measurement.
{"material": "amorphous Ti₅₉Pb₄₁ oxide", "family": "optical oxide films and glasses", "design": {"base": "Ti", "second": "Pb", "second_percent": 41, "third": null, "third_percent": 0, "fourth": null, "fourth_percent": 0}, "nominal_atomic_percent": {"O": 61.39, "Pb": 15.83, "Ti": 22.78}, "method": "One cell of this glass, which learned potentials quenched from the melt and DFT then relaxed. One cell's values scatter about the glass's. Springs kept the hot anions from pairing. So fast a quench leaves more disorder than a real glass has, and the composition may really crystallise or unmix. VASP then calculated the cells in r²SCAN+rVV10 at one k-point, without spin. A cell counts as relaxed if no force is over 0.15 eV/Å. A learned potential proposes how the ions follow a strain or a field, and directions in which it slides are pinned. That can leave one cell's modulus a fifth too high. The moduli are Voigt's averages, an upper bound. Neighbours are counted within 1.32 times the cation's usual distance to its three nearest anions, and their means are over the cations. The mean bond length averages each kind of bond's median. The formation energy is from the elements' crystals and molecules, whose runs had their own cutoff and k-meshes, with no correction. The electrons' responses are plain r²SCAN's. The spectrum is of independent electrons on a finer mesh, with the empty bands raised by HSE06's shift. Tauc's line is fitted where α is 30,000 to 200,000 per cm, and no gap is given where it ends well below the cells' lowest transitions. The index is at 633 nm, from ε∞ in a finite field, with that spectrum's dispersion.", "check_against_measurements": {"summary": "Against measurements on dense films and bulk glasses of oxides and oxynitrides, this method's mean error, and its root-mean-square error in a change, were: density 1% low and 5% (45 cases); Young's modulus 18% low and 21% (29 cases); index 1% high and 3% (34 cases); dielectric constant κ 3% low and 37% (76 cases); Tauc gap 13% low and 23% (31 cases, and 1 with no value). Over amorphous materials of all sorts, they were 1% high and 2% for 50 bond lengths, and 1% high and 13% for 53 coordination numbers. No formation energy or thermal conductivity was compared.", "properties": {"density": {"bar": "met", "least_change_taken_as_resolved": "12%"}, "Young's modulus": {"bar": "missed, with an error in a change of 21% (23% among films), against a bar of 11% and 64% for predicting no change", "least_change_taken_as_resolved": "26%"}, "refractive index": {"bar": "missed, with an error in a change of 4.1% among films, against a bar of 3.5% and 19% for predicting no change", "least_change_taken_as_resolved": "7%"}, "dielectric constant κ": {"bar": "missed, with an error in a change of 37% (45% among films), against a bar of 15% and 90% for predicting no change", "least_change_taken_as_resolved": "57%"}, "Tauc gap": {"bar": "missed, with an error in a change of 23%, against a bar of 9% and 39% for predicting no change", "least_change_taken_as_resolved": "26%"}, "mean bond length": {"bar": "missed, with an error in a change of 2.7% among films, against a bar of 2% and 22% for predicting no change", "least_change_taken_as_resolved": "4%"}, "mean coordination number": {"bar": "missed, with an error in a change of 13% (15% among films), against a bar of 10% and 69% for predicting no change", "least_change_taken_as_resolved": "17%"}}}, "atoms_in_the_cell": {"O": 62, "Pb": 16, "Ti": 23}, "density_g_per_cm3": 6.203, "youngs_modulus_gpa": 59.928, "mean_coordination": 5.462, "mean_bond_length_angstrom": 2.181, "formation_energy_ev_per_atom": -2.676, "static_dielectric_constant": 28.08, "refractive_index": 2.384, "tauc_gap_ev": 3.59, "bulk_modulus_gpa": 52.954, "shear_modulus_gpa": 22.849, "electronic_dielectric_constant": 5.321, "hse06_gap_between_levels_at_gamma_ev": 3.654, "failures": [], "structure_from_the_learned_potential": {"cubic_cell_side_angstrom": 11.283, "positions_angstrom": {"O": [[1.652, 3.946, 4.367], [3.556, 1.757, 4.759], [3.765, 4.298, 0.831], [4.46, 4.266, 9.376], [1.185, 3.375, 1.661], [2.229, 11.197, 7.815], [1.819, 9.018, 3.49], [6.609, 8.815, 2.852], [6.757, 8.322, 7.752], [3.187, 2.433, 7.132], [5.921, 0.601, 3.838], [5.262, 9.084, 5.383], [2.823, 10.217, 5.415], [6.35, 2.783, 0.24], [7.387, 10.222, 5.751], [10.859, 3.655, 5.952], [6.478, 3.5, 3.132], [3.407, 7.156, 4.675], [4.865, 4.347, 6.034], [4.351, 1.809, 1.826], [2.322, 3.089, 9.813], [9.841, 5.889, 6.435], [4.155, 9.828, 10.751], [0.795, 7.146, 5.878], [1.148, 0.761, 5.641], [9.944, 9.519, 1.507], [11.084, 5.602, 3.843], [4.306, 9.424, 8.237], [4.31, 10.067, 3.027], [10.414, 3.093, 10.731], [7.999, 7.506, 1.373], [1.104, 5.231, 10.846], [8.649, 2.631, 4.949], [4.906, 0.236, 6.701], [6.976, 10.776, 8.397], [3.084, 6.491, 10.02], [4.783, 7.593, 1.145], [6.309, 5.321, 1.158], [0.452, 6.559, 8.369], [9.662, 8.494, 5.544], [11.149, 7.961, 10.689], [8.277, 10.458, 3.484], [9.634, 10.297, 9.771], [10.87, 10.439, 4.058], [8.512, 3.348, 7.744], [1.166, 10.739, 10.396], [2.18, 4.882, 6.49], [7.778, 10.987, 0.829], [9.768, 0.147, 6.357], [11.181, 1.279, 8.442], [10.251, 5.754, 1.126], [4.091, 4.261, 3.695], [7.403, 4.928, 5.546], [0.074, 9.591, 7.716], [5.834, 2.201, 8.724], [2.132, 0.449, 2.876], [9.765, 3.349, 2.179], [9.342, 8.013, 8.341], [6.016, 6.35, 3.713], [1.939, 8.664, 9.349], [3.718, 0.889, 9.737], [7.412, 8.752, 10.411]], "Pb": [[7.18, 1.399, 6.885], [5.164, 7.8, 9.93], [8.976, 5.307, 2.918], [9.951, 0.312, 0.282], [11.035, 8.083, 3.247], [2.215, 1.624, 0.525], [2.363, 5.253, 2.618], [5.933, 0.403, 10.567], [3.046, 8.996, 1.2], [9.077, 6.736, 10.763], [6.803, 4.004, 9.567], [7.974, 1.797, 2.929], [7.457, 7.27, 5.743], [0.065, 3.473, 8.7], [2.847, 6.951, 6.932], [0.028, 2.413, 3.95]], "Ti": [[3.933, 2.497, 8.813], [3.595, 8.864, 4.397], [10.953, 4.043, 0.838], [6.255, 7.022, 1.983], [0.076, 9.502, 9.588], [3.266, 3.659, 5.478], [3.018, 4.698, 10.519], [0.482, 5.216, 5.474], [0.212, 0.139, 7.205], [9.253, 10.236, 5.144], [2.894, 10.31, 9.362], [6.368, 10.134, 4.112], [8.184, 9.495, 1.741], [8.946, 3.976, 6.153], [5.485, 3.685, 1.484], [1.211, 6.883, 9.931], [5.735, 9.8, 7.194], [10.574, 7.457, 7.026], [8.117, 9.311, 8.931], [3.187, 0.622, 6.379], [5.797, 4.684, 4.445], [1.37, 10.744, 4.179], [4.106, 0.806, 3.247]]}}, "structure_relaxed_by_dft": {"cubic_cell_side_angstrom": 11.312, "positions_angstrom": {"O": [[1.647, 3.937, 4.394], [3.575, 1.764, 4.769], [3.767, 4.309, 0.832], [4.451, 4.283, 9.401], [1.184, 3.403, 1.662], [2.249, 11.215, 7.822], [1.853, 9.041, 3.497], [6.667, 8.815, 2.931], [6.762, 8.342, 7.749], [3.165, 2.439, 7.154], [5.938, 0.614, 3.866], [5.278, 9.143, 5.404], [2.849, 10.261, 5.406], [6.379, 2.821, 0.22], [7.415, 10.249, 5.781], [10.887, 3.663, 6.014], [6.47, 3.518, 3.127], [3.429, 7.2, 4.692], [4.898, 4.303, 6.057], [4.377, 1.817, 1.83], [2.315, 3.103, 9.841], [9.835, 5.9, 6.472], [4.177, 9.866, 10.769], [0.766, 7.146, 5.844], [1.163, 0.762, 5.649], [9.981, 9.53, 1.544], [11.072, 5.542, 3.872], [4.329, 9.453, 8.264], [4.354, 10.105, 3.018], [10.446, 3.072, 10.764], [7.998, 7.55, 1.366], [1.097, 5.253, 10.842], [8.699, 2.661, 4.938], [4.914, 0.243, 6.718], [6.988, 10.805, 8.417], [3.091, 6.518, 10.065], [4.797, 7.642, 1.176], [6.311, 5.359, 1.165], [0.466, 6.597, 8.365], [9.674, 8.512, 5.565], [11.184, 7.99, 10.693], [8.313, 10.521, 3.517], [9.67, 10.305, 9.793], [10.924, 10.428, 4.11], [8.508, 3.339, 7.749], [1.198, 10.769, 10.418], [2.213, 4.915, 6.493], [7.791, 10.979, 0.853], [9.804, 0.157, 6.375], [11.24, 1.264, 8.458], [10.271, 5.756, 1.12], [4.072, 4.287, 3.74], [7.414, 4.929, 5.546], [0.085, 9.614, 7.736], [5.826, 2.221, 8.728], [2.162, 0.433, 2.875], [9.785, 3.335, 2.169], [9.353, 8.025, 8.333], [6.01, 6.36, 3.738], [1.959, 8.696, 9.363], [3.725, 0.906, 9.764], [7.426, 8.772, 10.394]], "Pb": [[7.187, 1.421, 6.892], [5.179, 7.827, 9.952], [8.983, 5.295, 2.914], [9.979, 0.283, 0.31], [11.093, 8.054, 3.353], [2.219, 1.631, 0.537], [2.341, 5.256, 2.62], [5.948, 0.415, 10.59], [3.036, 9.033, 1.19], [9.092, 6.776, 10.797], [6.804, 4.045, 9.554], [7.972, 1.798, 2.923], [7.475, 7.305, 5.744], [0.077, 3.47, 8.741], [2.828, 7.014, 6.942], [11.294, 2.401, 4.014]], "Ti": [[3.925, 2.51, 8.834], [3.639, 8.902, 4.388], [10.959, 4.035, 0.847], [6.261, 7.055, 2.008], [0.101, 9.545, 9.606], [3.282, 3.662, 5.489], [3.019, 4.719, 10.544], [0.499, 5.197, 5.491], [0.226, 0.13, 7.211], [9.286, 10.265, 5.168], [2.916, 10.343, 9.376], [6.404, 10.178, 4.144], [8.221, 9.509, 1.787], [8.957, 3.996, 6.167], [5.503, 3.714, 1.466], [1.216, 6.908, 9.948], [5.755, 9.831, 7.215], [10.584, 7.447, 7.047], [8.15, 9.347, 8.935], [3.203, 0.637, 6.386], [5.804, 4.69, 4.462], [1.398, 10.758, 4.182], [4.124, 0.808, 3.252]]}}, "run_times": ["melt and quench on the learned potential PET-MAD-S 1.6 (with VASP's single points, to correct its pressure), 6 runs (101 atoms): 4,899 to 6,882 s each on 4 vCPUs (AMD EPYC, Intel Xeon).", "r²SCAN+rVV10 relaxation in VASP, 6 runs (101 atoms): 851 to 2,840 s each on 16 vCPUs (AMD EPYC, Intel Xeon).", "r²SCAN response to a field in VASP, 4 runs (101 atoms): 1,049 to 4,000 s each on 16 vCPUs (AMD EPYC, Intel Xeon).", "r²SCAN response to a field in VASP (again, by damped steps, as the Born charges had missed their sum rule), 4 runs (101 atoms): 1,712 to 4,540 s each on 16 vCPUs (AMD EPYC, Intel Xeon).", "r²SCAN+rVV10 force constants in VASP, 4 runs (101 atoms): 1,287 to 1,942 s each on 16 vCPUs (AMD EPYC, Intel Xeon).", "r²SCAN+rVV10 elastic constants in VASP, 6 runs (101 atoms): 1,068 to 3,115 s each on 16 vCPUs (AMD EPYC, Intel Xeon).", "HSE06 levels in VASP, 4 runs (101 atoms): 304 to 446 s each on 16 vCPUs (AMD EPYC, Intel Xeon).", "r²SCAN optical spectrum in VASP, 4 runs (101 atoms): 732 to 1,098 s each on 16 vCPUs (AMD EPYC, Intel Xeon)."]}